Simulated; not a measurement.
{"material": "amorphous SiO₂/largely crystalline HfO₂ with an oxide layer of 50% Rb and 50% Sr, at 10.9×10¹⁴ cations/cm²", "family": "thinner and thicker dipole layers between amorphous silica and largely crystalline hafnia", "design": {"dopant": "Rb", "codopant": "Sr", "share": 50, "cations": 12}, "added_cations_1e14_per_cm2": {"Rb": 5.44, "Sr": 5.44}, "method": "Learned potentials made this structure. NEP89 quenched the two films, and PET-MAD relaxed them, and then, with every mass set to 25 u, melted the middle of the stack at 5000 K, held it at 3200 K for 4.5 ps, cooled it to 1400 K in 9 ps and then to 100 K, and relaxed it. r²SCAN at 500 eV (PAW, Γ point, dipole correction) then relaxed it for up to 12 steps, towards 0.12 eV/Å. Atoms tagged 0 stayed where the potentials put them, and those tagged 2 moved as one body. The undoped stacks' and crystalline oxides' values were calculated beforehand in the DFT code, with the same PAW files. A threshold shift is the vacuum step of a blank, which is the same stack with a layer of HfO₂, less this stack's. The blank's layer has as many cations as this one. What HSE06 adds to the blank is taken from a blank with eight. No cell was tested for whether bonds still join the silica to the hafnia.", "check_against_measurements": "At this dose the method failed its check. With La, Al and Y, mean shifts from the blank were 0.37 V off, where predicting no shift gives 0.29, though the three came out in the measured order. From the stack with no layer, which wasn't the check's zero, they were 0.20 V off. The measured values were interpolated or scaled from other doses, and the other elements and quantities are unchecked at this one. No measured shift was compared for Rb. Measured with Sr alone, in other stacks: the most negative of five caps of unknown dose (Kirsch et al., Applied Physics Letters, 2008), whose shifts were 0.25 to 0.6 V in size (Sivasubramani et al., VLSI Symposium 2007).", "limits": "There is no silicon channel, gate metal or fixed charge, and the layer was put at the interface by hand. The potentials have no explicit long-range electrostatics. PET-MAD's energies favour large dipoles more than r²SCAN's do, so it probably exaggerates differences between layers. The slab's free faces can set its gap. The melt's height is fixed by an assumed volume for each oxide, which the added thickness mostly repeats.", "note": "This is one small glass. Its step scatters from glass to glass by 0.6 to 1.2 V, depending on the layer, so only the mean of many is a prediction. A state's shares are as the DFT code divides it among the atoms, and another division would give other shares.", "zero_of_the_shifts": "The blank only adds HfO₂ to HfO₂, which should shift nothing, yet its vacuum step lies 0.41 ± 0.05 V from that of the stack with no layer, for an unknown cause. So the zero of these shifts is unsure by about that much, and those from the blank were mostly more negative than the measured ones.", "threshold_shift_of_all_cells_V": {"mean": -2.36, "standard_error": 0.113, "cells": 120, "mean_from_the_stack_with_no_layer": -1.944}, "r2SCAN": {"vacuum_step_hafnia_less_silica_eV": -0.034, "slab_gap_eV": 4.089, "highest_filled_state_shares": {"O": 0.94, "Si": 0.0, "Hf": 0.04, "Sr": 0.01, "Rb": 0.01}, "lowest_empty_state_shares": {"O": 0.55, "Si": 0.07, "Hf": 0.04, "Sr": 0.07, "Rb": 0.26}, "threshold_shift_V": -1.797, "largest_force_left_eV_per_angstrom": 0.694, "dopants": {"Rb": {"effective_coordination_number": 5.66, "oxygen_bond_angstrom": 2.84, "share_of_its_oxygens_on_Si": 0.7, "share_of_its_oxygens_on_Hf": 0.33}, "Sr": {"effective_coordination_number": 4.79, "oxygen_bond_angstrom": 2.472, "share_of_its_oxygens_on_Si": 0.38, "share_of_its_oxygens_on_Hf": 0.65}}, "Si_O_Si_bridges": 43, "oxygens_on_one_Si": 10, "O_O_bonds": 0}, "structure_from_the_learned_potentials": {"cell_angstrom": [10.5, 10.5, 31.0], "elements": "O Si O Si O O O Si Si Si Si O O O O O O O Si O O O O O O O O Si Si O O O Si Si Si Si O O O O O Si O Si Si O O Si O O O Si Si Si O O Si O O O O O O O O O O Si Si O O Si O O O Hf Hf O O O O Hf Hf O O Hf O O O Hf Hf O Hf O O O O O O Hf Hf Hf O Hf Hf O O O O O O O O O Hf Hf Hf O O O O Hf Hf O O O Hf O O Hf O Hf Hf O Hf O O O O Hf O O O O O O Sr Rb O Sr Sr Sr Rb O Rb Sr Rb Rb Sr O Rb O O O O", "tags": "000111001000100001110011001000101100001100001110000111111100111110111110122111221122221221111121112222111211111111122221222222111121212122122222111111111111111111111", "positions_angstrom": [[5.39, 8.342, 6.006], [2.246, 3.444, 6.09], [2.34, 6.485, 8.074], [3.564, 8.931, 11.175], [9.04, 5.348, 10.8], [1.203, 4.428, 14.929], [1.194, 2.421, 5.373], [0.856, 8.887, 6.589], [7.524, 5.096, 10.228], [4.861, 2.137, 6.705], [2.404, 6.354, 6.445], [0.125, 1.775, 7.698], [9.805, 9.26, 10.492], [1.341, 10.381, 6.151], [5.27, 7.155, 8.322], [6.27, 3.005, 6.717], [5.158, 4.375, 8.565], [2.991, 3.823, 9.941], [1.995, 1.106, 11.187], [4.28, 5.405, 14.861], [3.773, 2.955, 5.798], [7.704, 4.504, 8.6], [6.486, 9.583, 13.2], [3.461, 5.001, 12.312], [3.962, 6.274, 6.076], [1.108, 8.76, 8.186], [2.471, 8.074, 10.291], [6.443, 4.4, 7.57], [5.823, 9.786, 6.62], [7.312, 9.922, 6.031], [7.503, 10.367, 10.64], [1.628, 7.661, 5.85], [4.665, 3.87, 14.7], [6.124, 2.927, 11.974], [0.986, 2.712, 8.678], [5.941, 8.342, 9.178], [6.418, 5.698, 6.577], [5.719, 9.681, 8.249], [3.221, 0.063, 11.036], [0.308, 8.502, 12.998], [4.353, 1.982, 8.256], [0.433, 1.247, 6.194], [5.031, 0.62, 6.146], [8.786, 10.09, 6.584], [10.242, 9.617, 12.047], [5.049, 8.661, 10.515], [3.515, 8.593, 12.742], [1.553, 7.498, 9.088], [9.752, 8.802, 6.321], [9.444, 0.815, 5.732], [1.853, 4.984, 5.755], [2.552, 4.032, 11.517], [0.044, 5.185, 10.324], [2.02, 3.125, 15.403], [0.791, 0.392, 12.005], [2.315, 2.467, 12.017], [7.376, 0.014, 12.29], [5.088, 2.626, 10.743], [0.121, 3.906, 9.325], [8.699, 10.322, 8.199], [7.579, 8.211, 9.257], [6.489, 6.208, 10.445], [3.397, 2.809, 14.514], [0.37, 6.612, 9.682], [1.442, 1.596, 9.751], [2.088, 3.343, 7.689], [1.026, 4.753, 11.543], [8.455, 9.498, 9.623], [4.383, 3.202, 9.374], [7.281, 3.775, 11.232], [5.636, 3.582, 13.357], [5.295, 6.881, 6.72], [0.913, 0.582, 21.98], [7.789, 0.524, 25.623], [7.461, 9.274, 23.81], [7.543, 7.435, 20.055], [5.114, 9.245, 21.343], [3.749, 7.652, 21.618], [10.23, 0.528, 25.572], [4.933, 9.28, 23.614], [6.112, 5.968, 19.877], [1.834, 4.076, 20.149], [1.099, 4.024, 24.099], [2.538, 4.022, 25.625], [4.98, 7.528, 25.572], [8.935, 5.774, 25.199], [9.005, 7.652, 21.427], [7.789, 4.024, 25.627], [2.212, 2.274, 23.811], [4.528, 2.731, 17.858], [10.361, 8.885, 17.937], [6.226, 8.944, 19.678], [9.761, 2.138, 21.375], [3.679, 9.994, 20.176], [2.539, 0.523, 25.625], [8.217, 2.376, 20.082], [8.608, 5.601, 19.858], [6.066, 3.398, 18.864], [7.461, 2.275, 23.812], [3.684, 5.773, 25.2], [3.685, 9.272, 25.198], [6.349, 4.025, 24.1], [2.579, 3.25, 16.978], [9.974, 5.794, 21.463], [10.362, 9.342, 21.516], [2.211, 9.274, 23.81], [3.224, 2.778, 19.525], [6.296, 7.515, 21.95], [8.956, 4.044, 21.807], [1.122, 4.079, 21.966], [4.605, 9.081, 16.279], [0.075, 7.938, 16.279], [5.898, 0.451, 21.94], [0.366, 2.715, 19.818], [7.288, 4.094, 20.331], [1.098, 0.524, 24.099], [8.935, 2.274, 25.2], [10.23, 4.029, 25.569], [10.184, 2.281, 23.615], [6.025, 4.187, 21.909], [7.79, 7.524, 25.624], [1.099, 7.524, 24.097], [8.934, 9.274, 25.199], [2.539, 7.522, 25.623], [10.183, 9.283, 23.613], [10.183, 5.782, 23.613], [2.288, 7.351, 20.283], [0.824, 5.822, 19.806], [0.811, 8.808, 19.788], [4.946, 5.94, 21.52], [2.211, 5.772, 23.81], [3.717, 9.549, 17.993], [6.349, 7.524, 24.099], [3.226, 7.684, 18.598], [6.348, 0.523, 24.098], [0.964, 7.43, 21.994], [7.462, 5.773, 23.813], [10.23, 7.529, 25.57], [3.312, 5.438, 20.472], [3.684, 2.273, 25.201], [4.934, 2.279, 23.616], [4.979, 4.028, 25.572], [4.98, 0.525, 25.571], [4.933, 5.782, 23.615], [4.86, 0.836, 17.904], [6.849, 1.551, 12.465], [0.972, 1.555, 17.848], [9.87, 2.951, 13.254], [8.953, 10.398, 12.778], [4.484, 10.335, 14.268], [2.219, 6.382, 13.799], [0.684, 9.916, 15.04], [5.078, 6.234, 17.281], [1.887, 9.947, 17.358], [5.723, 6.739, 12.839], [3.691, 1.593, 21.587], [7.565, 8.78, 15.754], [8.29, 2.109, 9.273], [7.388, 0.49, 19.026], [5.372, 3.313, 16.067], [10.041, 5.361, 17.227], [9.063, 0.163, 20.916], [1.091, 1.784, 15.35], [9.56, 0.067, 17.374], [8.581, 8.106, 18.476]]}, "structure_after_r2SCAN": {"cell_angstrom": [10.5, 10.5, 31.0], "elements": "O Si O Si O O O Si Si Si Si O O O O O O O Si O O O O O O O O Si Si O O O Si Si Si Si O O O O O Si O Si Si O O Si O O O Si Si Si O O Si O O O O O O O O O O Si Si O O Si O O O Hf Hf O O O O Hf Hf O O Hf O O O Hf Hf O Hf O O O O O O Hf Hf Hf O Hf Hf O O O O O O O O O Hf Hf Hf O O O O Hf Hf O O O Hf O O Hf O Hf Hf O Hf O O O O Hf O O O O O O Sr Rb O Sr Sr Sr Rb O Rb Sr Rb Rb Sr O Rb O O O O", "tags": "000111001000100001110011001000101100001100001110000111111100111110111110122111221122221221111121112222111211111111122221222222111121212122122222111111111111111111111", "positions_angstrom": [[5.39, 8.342, 6.006], [2.246, 3.444, 6.09], [2.34, 6.485, 8.074], [3.575, 8.966, 11.146], [9.065, 5.373, 10.807], [1.597, 3.824, 14.944], [1.194, 2.421, 5.373], [0.856, 8.887, 6.589], [7.566, 5.068, 10.234], [4.861, 2.137, 6.705], [2.404, 6.354, 6.445], [0.125, 1.775, 7.698], [9.805, 9.285, 10.385], [1.341, 10.381, 6.151], [5.27, 7.155, 8.322], [6.27, 3.005, 6.717], [5.158, 4.375, 8.565], [2.978, 3.768, 9.948], [2.049, 1.05, 11.146], [4.528, 5.147, 15.002], [3.773, 2.955, 5.798], [7.704, 4.504, 8.6], [6.66, 9.424, 13.052], [3.533, 4.848, 12.348], [3.962, 6.274, 6.076], [1.108, 8.76, 8.186], [2.482, 8.084, 10.28], [6.443, 4.4, 7.57], [5.823, 9.786, 6.62], [7.312, 9.922, 6.031], [7.44, 10.374, 10.52], [1.628, 7.661, 5.85], [5.061, 3.7, 14.681], [6.201, 2.917, 11.897], [0.986, 2.712, 8.678], [5.941, 8.342, 9.178], [6.418, 5.698, 6.577], [5.719, 9.681, 8.249], [3.296, 0.079, 10.845], [-0.065, 8.402, 12.911], [4.353, 1.982, 8.256], [0.433, 1.247, 6.194], [5.031, 0.62, 6.146], [8.786, 10.09, 6.584], [10.183, 9.62, 11.947], [5.061, 8.624, 10.524], [3.464, 8.739, 12.738], [1.553, 7.498, 9.088], [9.752, 8.802, 6.321], [9.444, 0.815, 5.732], [1.853, 4.984, 5.755], [2.567, 3.956, 11.539], [0.07, 5.164, 10.362], [2.522, 2.621, 15.438], [0.958, 0.188, 11.995], [2.336, 2.384, 12.033], [7.376, 0.011, 12.163], [5.118, 2.645, 10.716], [0.121, 3.906, 9.325], [8.699, 10.322, 8.199], [7.575, 8.173, 9.225], [6.498, 6.143, 10.492], [3.946, 2.478, 14.58], [0.412, 6.586, 9.715], [1.373, 1.592, 9.777], [2.088, 3.343, 7.689], [1.045, 4.671, 11.566], [8.427, 9.481, 9.577], [4.386, 3.201, 9.37], [7.396, 3.668, 11.13], [5.886, 3.712, 13.25], [5.295, 6.881, 6.72], [1.825, -0.235, 21.402], [8.665, -0.262, 25.038], [8.337, 8.488, 23.225], [8.407, 6.576, 19.502], [5.996, 8.42, 20.778], [4.607, 6.879, 20.994], [11.106, -0.257, 24.987], [5.808, 8.494, 23.029], [6.98, 5.06, 19.32], [2.661, 3.313, 19.378], [1.974, 3.238, 23.514], [3.414, 3.237, 25.04], [5.855, 6.742, 24.987], [9.81, 4.988, 24.614], [9.886, 6.889, 20.798], [8.665, 3.238, 25.042], [3.087, 1.488, 23.226], [5.26, 2.171, 17.523], [11.13, 7.881, 17.333], [7.121, 8.094, 19.115], [10.671, 1.348, 20.849], [4.673, 9.304, 19.541], [3.415, -0.263, 25.04], [9.292, 1.679, 19.392], [9.463, 4.758, 19.386], [6.933, 2.254, 18.52], [8.337, 1.489, 23.227], [4.559, 4.987, 24.615], [4.56, 8.486, 24.614], [7.224, 3.239, 23.515], [3.028, 2.806, 17.051], [10.871, 4.958, 20.915], [11.218, 8.558, 20.927], [3.087, 8.488, 23.225], [4.215, 2.085, 19.249], [7.152, 6.684, 21.36], [9.764, 3.219, 21.32], [1.927, 3.409, 21.295], [5.805, 8.411, 15.958], [0.951, 7.054, 15.641], [6.823, -0.352, 21.305], [1.374, 1.792, 19.36], [8.177, 3.251, 19.865], [1.973, -0.262, 23.514], [9.811, 1.488, 24.615], [11.106, 3.243, 24.984], [11.06, 1.495, 23.03], [6.862, 3.379, 21.376], [8.665, 6.738, 25.039], [1.974, 6.738, 23.512], [9.81, 8.488, 24.614], [3.414, 6.736, 25.038], [11.058, 8.497, 23.028], [11.058, 4.997, 23.028], [3.12, 6.535, 19.681], [1.621, 5.1, 19.169], [1.671, 8.105, 19.142], [5.77, 5.119, 20.941], [3.087, 4.986, 23.225], [4.63, 8.72, 17.468], [7.224, 6.738, 23.514], [4.1, 6.873, 18.03], [7.224, -0.263, 23.513], [1.831, 6.673, 21.396], [8.337, 4.987, 23.228], [11.106, 6.743, 24.985], [4.119, 4.667, 19.897], [4.56, 1.487, 24.616], [5.809, 1.494, 23.031], [5.855, 3.242, 24.987], [5.855, -0.26, 24.986], [5.808, 4.997, 23.03], [5.132, 0.341, 17.027], [6.725, 1.477, 12.437], [1.889, 0.417, 17.578], [10.175, 2.569, 13.394], [8.987, 10.625, 12.533], [4.938, 10.155, 14.525], [2.455, 5.925, 14.199], [1.445, 9.384, 14.517], [6.397, 5.894, 16.761], [2.936, 9.045, 16.536], [5.637, 6.749, 12.853], [4.488, 0.754, 21.098], [8.491, 8.31, 14.928], [8.347, 2.104, 9.232], [7.978, -0.122, 18.863], [6.029, 3.17, 15.89], [10.344, 4.44, 16.894], [9.902, -0.578, 20.446], [1.798, 1.186, 15.292], [10.506, -0.918, 16.754], [9.401, 7.048, 17.81]]}, "run_times": ["melt and quench of 2 cells with the learned potential PET-MAD, 64 runs (165 atoms): 2,137 to 5,387 s each on 4 vCPUs (AMD EPYC, Intel Xeon).", "r²SCAN relaxation, 121 runs (165 atoms): 129 to 1,321 s each on 16 vCPUs (AMD EPYC, Intel Xeon).", "HSE06 single point, 4 runs (165 atoms): 450 to 978 s each on 16 vCPUs (AMD EPYC, Intel Xeon)."]}